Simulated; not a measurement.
{"material": "amorphous Zr₆₃N₁₆Si₁₅Ni₆", "family": "amorphous metals", "design": {"base": "Zr", "second": "Si", "second_percent": 15, "third": "Ni", "third_percent": 6, "fourth": "N", "fourth_percent": 16}, "nominal_atomic_percent": {"N": 16.0, "Ni": 6.0, "Si": 15.0, "Zr": 63.0}, "method": "One cell of this glass, which learned potentials quenched from the melt and DFT then relaxed. One cell's values scatter about the glass's. Where there is nitrogen, springs keep its atoms from pairing while a cell is hot, so a real melt might lose that nitrogen as gas. So fast a quench leaves more disorder than a real glass has, and the composition may really crystallise or unmix. VASP then calculated the cells in r²SCAN at one k-point, without spin. A cell counts as relaxed if no force is over 0.15 eV/Å. For the moduli, our DFT code relaxed the atoms of this cell further, to a tolerance of 0.01 eV/Å, in r²SCAN at one k-point, at VASP's volume and with spin treated as in VASP. No atom moved by more than 0.03 Å. Our DFT code then relaxed the atoms again under each of six strains, at ±1%. A cell gives no moduli if an atom then moves by over 0.15 Å. One k-point is coarse for a metal, so a finer mesh could move the moduli either way. The moduli are Voigt's averages, an upper bound. Neighbours are counted within the mean of their solid-angle shells (but within 0.4 Å of the sum of their covalent radii for a pair with N), and their means are over the atoms. The mean bond length averages each kind of bond's median. The formation energy is from the elements' crystals and molecules, whose runs had their own cutoff and k-meshes, with no correction.", "check_against_measurements": {"summary": "Against measurements on amorphous metals, this method's mean error, and its root-mean-square error in a change, were: density 3% high and 9% (31 cases); Young's modulus 9% low and 17% (58 cases, and 2 with no value). Over amorphous materials of all sorts, they were 1% high and 2% for 50 bond lengths, and 1% high and 13% for 53 coordination numbers. No formation energy or thermal conductivity was compared. Magnetisations were compared almost only for alloys rich in Fe, Co and Ni. The spins start parallel, so a dilute alloy can keep a moment here and really be no ferromagnet, as Co₄₅Y₅₅ did, with 0.12 T. Moduli for which DFT relaxed the atoms under strain, as here, weren't compared with measurements. In those that were, a learned potential proposed how the atoms shift, which relaxes them less fully, and so gives stiffer values. So this record's method is probably further below measured moduli, on average, than that comparison shows.", "properties": {"density": {"bar": "missed, with an error in a change of 9%, against a bar of 5.5% and 80% for predicting no change", "least_change_taken_as_resolved": "10%"}, "Young's modulus": {"bar": "unchecked", "least_change_taken_as_resolved": "22%"}}}, "atoms_in_the_cell": {"N": 16, "Ni": 6, "Si": 15, "Zr": 63}, "density_g_per_cm3": 6.236, "youngs_modulus_gpa": 109.56, "mean_coordination": 11.02, "mean_bond_length_angstrom": 2.934, "formation_energy_ev_per_atom": -0.797, "bulk_modulus_gpa": 120.575, "shear_modulus_gpa": 40.621, "failures": [], "structure_from_the_learned_potential": {"cubic_cell_side_angstrom": 12.151, "positions_angstrom": {"N": [[4.156, 0.621, 10.246], [4.926, 1.519, 5.512], [2.532, 0.491, 7.49], [1.503, 8.629, 3.653], [9.828, 9.901, 10.831], [3.857, 5.61, 6.967], [8.718, 4.8, 2.753], [4.973, 11.866, 2.909], [2.022, 10.734, 5.52], [9.188, 7.526, 0.486], [1.063, 4.528, 8.365], [3.879, 8.682, 6.103], [3.602, 6.72, 0.764], [0.178, 3.746, 5.77], [1.664, 4.079, 12.111], [0.226, 11.11, 9.377]], "Ni": [[7.579, 0.874, 8.679], [10.62, 5.408, 10.581], [6.523, 3.178, 8.36], [10.629, 11.609, 4.795], [4.987, 2.371, 0.711], [6.487, 7.589, 9.382]], "Si": [[6.465, 11.003, 11.968], [8.542, 2.009, 0.466], [8.561, 0.289, 4.376], [10.849, 1.745, 11.633], [6.186, 8.66, 11.716], [10.871, 9.534, 5.934], [11.471, 2.846, 2.771], [1.32, 11.664, 1.445], [0.779, 1.039, 3.391], [6.309, 11.359, 7.781], [11.345, 6.973, 6.616], [6.815, 7.864, 4.089], [4.484, 4.753, 3.456], [10.749, 9.649, 2.152], [9.256, 2.016, 7.634]], "Zr": [[4.714, 10.587, 9.962], [8.814, 7.489, 5.933], [8.905, 3.36, 10.081], [4.546, 1.321, 8.018], [0.515, 6.658, 8.935], [3.581, 7.599, 8.048], [9.206, 6.571, 8.76], [4.931, 2.056, 3.273], [8.474, 4.391, 6.703], [11.602, 11.037, 11.499], [8.648, 9.6, 0.548], [4.354, 3.66, 5.936], [1.452, 2.475, 7.392], [1.008, 9.024, 1.407], [0.506, 10.62, 3.984], [3.229, 4.61, 8.787], [11.613, 7.702, 3.921], [0.558, 11.441, 7.077], [5.885, 11.69, 4.943], [4.553, 6.722, 10.82], [10.456, 0.37, 2.014], [8.864, 6.922, 2.464], [8.756, 2.712, 3.322], [5.934, 9.806, 2.298], [7.81, 9.652, 9.575], [8.984, 11.369, 6.925], [2.476, 6.808, 2.882], [7.866, 6.46, 11.495], [3.312, 2.545, 10.92], [8.909, 12.109, 10.868], [3.583, 10.602, 7.137], [1.774, 6.453, 11.64], [11.182, 0.938, 9.057], [7.096, 5.089, 4.282], [6.145, 8.95, 6.636], [1.691, 3.501, 4.076], [0.393, 3.741, 10.366], [0.371, 5.13, 1.639], [2.103, 0.164, 9.619], [3.611, 8.928, 0.47], [7.109, 0.343, 1.97], [7.082, 1.962, 5.963], [11.059, 1.894, 5.45], [1.078, 2.118, 0.853], [2.855, 0.672, 5.275], [9.996, 4.226, 0.911], [4.415, 6.812, 5.204], [10.907, 7.824, 11.519], [10.707, 4.887, 4.43], [11.108, 4.235, 7.642], [4.042, 12.089, 0.931], [5.54, 6.841, 1.818], [1.676, 9.334, 9.923], [8.752, 9.844, 3.935], [6.9, 4.097, 1.346], [6.042, 5.767, 7.736], [5.909, 4.241, 10.544], [6.173, 1.299, 10.892], [1.496, 8.562, 6.043], [3.472, 9.716, 4.032], [10.838, 9.571, 8.803], [3.52, 4.5, 1.009], [1.591, 5.452, 6.335]]}}, "structure_relaxed_by_dft": {"cubic_cell_side_angstrom": 12.156, "positions_angstrom": {"N": [[4.141, 0.592, 10.348], [4.971, 1.504, 5.526], [2.528, 0.433, 7.516], [1.453, 8.621, 3.712], [9.831, 9.906, 10.847], [3.822, 5.577, 7.036], [8.684, 4.811, 2.784], [5.07, 12.021, 2.865], [2.093, 10.706, 5.541], [9.281, 7.504, 0.563], [1.097, 4.494, 8.409], [3.852, 8.637, 6.201], [3.594, 6.735, 0.756], [0.189, 3.708, 5.759], [1.704, 4.072, 12.063], [0.228, 11.107, 9.412]], "Ni": [[7.663, 1.084, 8.613], [10.748, 5.399, 10.551], [6.262, 3.195, 8.358], [10.571, 11.288, 4.515], [5.067, 2.481, 0.683], [6.392, 7.557, 9.336]], "Si": [[6.557, 11.03, 11.933], [8.532, 2.064, 0.388], [8.635, 0.3, 4.38], [10.821, 1.746, 11.611], [6.191, 8.654, 11.794], [10.856, 9.54, 5.975], [11.517, 2.873, 2.744], [1.378, 11.651, 1.337], [0.955, 1.071, 3.292], [6.352, 11.411, 7.874], [11.265, 6.917, 6.616], [6.596, 7.97, 4.159], [4.474, 4.735, 3.447], [10.68, 9.855, 2.324], [9.398, 2.025, 7.487]], "Zr": [[4.705, 10.544, 10.036], [8.741, 7.517, 5.927], [8.959, 3.376, 9.989], [4.517, 1.301, 8.048], [0.51, 6.622, 8.896], [3.542, 7.596, 8.165], [9.171, 6.536, 8.783], [5.023, 2.045, 3.282], [8.469, 4.425, 6.667], [11.573, 11.053, 11.551], [8.719, 9.597, 0.556], [4.349, 3.615, 5.964], [1.475, 2.426, 7.392], [0.89, 9.031, 1.424], [0.663, 10.692, 3.952], [3.256, 4.574, 8.817], [11.538, 7.813, 3.952], [0.59, 11.406, 7.061], [5.924, 11.67, 4.917], [4.555, 6.696, 10.894], [10.468, 0.456, 1.973], [8.778, 6.944, 2.523], [8.771, 2.706, 3.3], [5.857, 9.938, 2.239], [7.82, 9.523, 9.63], [9.009, 11.356, 6.951], [2.439, 6.839, 2.858], [7.894, 6.529, 11.549], [3.402, 2.575, 10.928], [8.886, 12.092, 10.777], [3.615, 10.586, 7.192], [1.709, 6.481, 11.679], [11.186, 0.909, 9.023], [7.049, 5.092, 4.303], [6.135, 8.911, 6.781], [1.727, 3.534, 4.086], [0.377, 3.641, 10.351], [0.358, 5.155, 1.692], [2.069, 0.189, 9.667], [3.536, 8.994, 0.49], [7.177, 0.349, 1.943], [7.098, 1.949, 5.972], [11.13, 1.785, 5.348], [1.07, 2.102, 0.78], [2.914, 0.653, 5.287], [9.997, 4.258, 0.916], [4.313, 6.756, 5.273], [10.882, 7.806, 11.393], [10.741, 4.897, 4.397], [11.139, 4.145, 7.624], [4.096, 0.037, 0.76], [5.494, 6.908, 1.845], [1.618, 9.329, 9.937], [8.558, 9.834, 3.978], [6.897, 4.159, 1.334], [6.025, 5.756, 7.694], [6.06, 4.275, 10.498], [6.212, 1.289, 10.841], [1.485, 8.541, 6.096], [3.527, 9.506, 4.164], [10.8, 9.632, 8.821], [3.506, 4.536, 0.998], [1.591, 5.44, 6.354]]}}, "run_times": ["tight r²SCAN relaxation in our DFT code, 6 runs (100 atoms): 36 to 119 s each on 16 vCPUs (AMD EPYC, Intel Xeon).", "r²SCAN relaxations in our DFT code at a strain of each sign, 23 runs (100 atoms): 64 to 164 s each on 16 vCPUs (AMD EPYC, Intel Xeon)."]}